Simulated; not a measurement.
{"formula": "MoRhPd4", "space_group": "P2/m", "property": "orbital make-up of the electronic states", "method": {"name": "r²SCAN, with Löwdin's projections of the states", "program": "our DFT code", "known_error": "In our tests on 61 crystals, our DFT code and VASP agreed within 0.05 eV on a centre and 1 point on a share nine times in ten, but another choice of orbitals often changes a share by 10 to 60% of itself, and typically moves a centre by 0.1 eV, or by 0.3 for an early metal's d and 0.7 for a metal's p."}, "notes": ["Our DFT code projects the states on free atoms' orbitals, made orthogonal by Löwdin's method, and our own script averages over energy, so counts and shares are approximate.", "A shell's centre is the mean energy of the middle 80% of its filled states, over all its element's atoms, and its marks are the means around their 10% and 90% points. Its count includes its share of the bonds, so a formally empty shell has one too.", "Energies are from the Fermi level, and states are counted down to −12 eV, or −17 for Mo 4d. A shell may have gaps between its marks, so its centre is a mean and needn't be a level. Weight in a distant band can pull a mark far out, and the centre too.", "Densities of states are of both spins, and are converged to about 5%, except beside narrow peaks and in dips. Those at the Fermi level are averaged over about 0.1 eV, so beside a steep edge they take in its tail.", "The rest of the states lies in shells that aren't named, such as most elements' outer s, or in no orbital, as between the atoms. Most metals' empty p shells aren't projected on, so their neighbours' counts and shares take in part of that weight."], "caution": "The crystal's structure or ground state is in some doubt; see the notes after the results.", "values": {"filled_shells": {"Mo 4d": {"electrons_per_atom": 5.0, "centre_eV": -3.03, "lower_mark_eV": -5.3, "upper_mark_eV": -0.5}, "Rh 4d": {"electrons_per_atom": 8.2, "centre_eV": -2.83, "lower_mark_eV": -5.1, "upper_mark_eV": -0.5}, "Pd 4d": {"electrons_per_atom": 9.2, "centre_eV": -3.04, "lower_mark_eV": -5.1, "upper_mark_eV": -0.9}}, "states_at_the_fermi_level_per_eV_per_atom": 0.89, "mean_states_per_eV_per_atom_in_ranges_from_the_fermi_level": {"−1.5 to 0 eV": 1.19, "−0.3 to 0 eV": 1.07, "0 to 0.3 eV": 0.89, "0 to 1.5 eV": 0.8}, "shares_at_the_fermi_level_percent": {"Pd 4d": 45, "Rh 4d": 25, "Mo 4d": 20, "the rest": 10}, "states_at_the_fermi_level_per_eV_per_atom_of_its_element": {"Mo 4d": 1.06, "Rh 4d": 1.31, "Pd 4d": 0.61}}, "structure": {"cell": {"a": 4.761, "b": 2.75, "c": 6.745, "beta": 90.18}, "sites": [["Mo", "1a", 0, 0, 0], ["Rh", "1e", 0.5, 0.5, 0], ["Pd", "2m", 0.3274, 0, 0.3252], ["Pd", "2n", 0.1667, 0.5, 0.6717]], "relaxed_in": "r²SCAN", "starting_structure": "a calculated one from the Alexandria database"}, "ground_state": {"method": "r²SCAN", "program": "our DFT code", "energy_above_hull_meV_per_atom": 85, "magnetic_order": "ferromagnetic", "kind_of_order_is_decided_in_this_method": false}, "notes_on_the_results": {"notes": ["Within 1.5 eV of the Fermi level the density of states, per eV and atom and averaged over about 0.1 eV, is highest (1.49) at −0.35 eV. Within 1.5 eV of the Fermi level it is lowest (0.47) at the upper end of that range.", "The remaining notes are on the crystal's structure and ground state.", "The magnetic order is undecided, since the lowest states are too close to rank with confidence. DFT often gives a metal weak moments that the real one lacks, so this one's may not be real."]}, "run_times": {"this_property": ["Our DFT code, r²SCAN single point with density of states (6 atoms, 624 k-points, 3,360-point k-mesh for the density of states, spin-polarised): 67 s on 16 vCPUs (AMD EPYC)."]}}